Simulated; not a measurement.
{"formula": "WGe2", "space_group": "Pnma", "property": "core-level shift in X-ray photoemission", "of": {"line": "W 4f", "reference": "tungsten, in space group 229"}, "method": {"name": "r²SCAN without spin–orbit coupling, with a core electron lifted to the Fermi level on one atom in a supercell of 48 atoms, and the valence electrons relaxed (ΔSCF). Our own script subtracts the reference crystal's result", "program": "VASP 6.6.1", "known_error": "In our tests on 43 lines of metals it missed the measured shifts by 0.3 eV on average, and Pd's and Pt's in intermetallics were about 0.6 too high."}, "notes": ["A positive shift is a higher binding energy than the reference's. The initial-state part is from the level's depth in the ground state, and the screening part is positive where the hole is screened less well than in the reference. Satellites, vibrations and surfaces are left out.", "The level's depth is from the crystal's own cell, and the screening part from two runs of the supercell with the same settings, with the hole and without. There the hole's atom is a species of its own, and the others may have softer PAW files.", "The reference was calculated at its measured structure."], "caution": "The crystal's structure or ground state is in some doubt; see the notes after the results.", "structure": {"cell": {"a": 6.377, "b": 3.466, "c": 8.538}, "sites": [["W", "4c", 0.2486, 0.25, 0.1706], ["Ge", "4c", 0.0645, 0.25, 0.8685], ["Ge", "4c", 0.1337, 0.25, 0.4598]], "relaxed_in": "r²SCAN", "starting_structure": "a calculated one from the Materials Project"}, "values": {"binding_energy_from_the_fermi_level_eV": 31.28, "binding_energy_shift_eV": -0.12, "initial_state_part_eV": -0.02, "screening_part_eV": -0.1, "counted_from": "the Fermi level", "reference_counted_from": "the Fermi level"}, "ground_state": {"method": "r²SCAN", "program": "our DFT code", "energy_above_hull_meV_per_atom": 69, "magnetic_order": "none"}, "notes_on_the_results": {"notes": ["The remaining notes are on the crystal's structure and ground state.", "Learned potentials relaxed some other structures of this formula and put them higher, and DFT didn't calculate them, so one may still be lower."]}, "run_times": {"this_property": ["VASP, r²SCAN ground state with its core levels, 2 runs: 26 s (1 atom, 24×24×24 k-mesh) and 4.9 min (12 atoms, 490 k-points) on 16 vCPUs (AMD EPYC).", "VASP, r²SCAN ΔSCF core-level binding energy from a ground state and a core-hole run, 2 runs: 5.2 min (27 atoms, 4×4×4 k-mesh) and 9.3 min (48 atoms, 32 k-points) on 16 vCPUs (Intel Xeon).", "Together these used 5.3 vCPU-hours.", "Its runs, timed or not, include those on its reference."]}}